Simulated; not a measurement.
{"formula": "Sc2S3", "space_group": "C2/m", "property": "band gap", "method": {"name": "HSE06, without phonons or spin–orbit coupling, but for the values that name the coupling", "program": "dft", "known_error": "In our tests on 150 semiconductors to which it gave 1 to 4 eV, HSE06 missed the measured gap by 0.3 eV on average, and was up to about 1 eV too narrow in ionic ones."}, "notes": ["Coordinates of k are in the reciprocal axes of the conventional cell."], "structure": {"cell": {"a": 6.404, "b": 11.076, "c": 6.37, "beta": 109.55}, "sites": [["Sc", "2a", 0, 0, 0], ["Sc", "2d", 0, 0.5, 0.5], ["Sc", "4g", 0, 0.3328, 0], ["S", "4i", 0.2622, 0, 0.7556], ["S", "8j", 0.2487, 0.338, 0.7595]], "relaxed_in": "r²SCAN", "starting_structure": "a calculated one from the Materials Project"}, "values": {"band_gap_eV": 1.91, "gap_type": "indirect", "valence_top_at": "Γ", "conduction_bottom_at": "zone-boundary point k = (0, 1, 0)", "least_direct_gap_eV": 2.52, "least_direct_gap_at": "zone-boundary point k = (0, 1, 0)", "band_gap_with_spin_orbit_eV": 1.89}, "measured": ["Measured on Sc2S3 (Fddd): band gap 2.8 eV.", "Measured on Sc2S3 (Fddd): band gap 2.78 eV.", "Measured on Sc2S3 (Fddd): optical gap 2.53 eV (at an unstated temperature, by diffuse reflectance, on a powder)."], "ground_state": {"method": "r²SCAN", "program": "dft", "energy_above_hull_meV_per_atom": 0, "band_gap_eV": 1.31, "magnetic_order": "none"}, "notes_on_the_results": {"notes": ["The gap with spin–orbit coupling is HSE06's, less the 0.02 eV that the coupling takes from the gap in r²SCAN on this structure."]}, "run_times": {"this_property": ["HSE06 single point with band energies (10 atoms, 80 k-points, bands at 3 k-points): 24 s on 16 vCPUs (AMD EPYC).", "r²SCAN+SOC single point with band energies (10 atoms, 36 k-points, with a search for the band edges over many further k-points): 11 s on 16 vCPUs (AMD EPYC).", "Together these used 9.3 vCPU-minutes.", "Of these, the runs added for a study of the band edges with spin–orbit coupling (methods run: r²SCAN+SOC) used 2.9 vCPU-minutes.", "A calculation may also rest on runs that weren't added for it."]}}